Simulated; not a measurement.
{"formula": "YCo2B2C", "space_group": "I4/mmm", "property": "plasma frequency and Fermi velocity", "method": {"name": "r²SCAN", "program": "The DFT code and BoltzTraP2 26.3.1", "known_error": "In our tests on 28 metals, its plasma frequencies missed the measured ones by 13% in the median and were mostly too high, most of all in the magnets Fe and FeSn, at 1.7 and 2.6 times the measured."}, "notes": ["BoltzTraP2 interpolated the bands from 164 irreducible k-points. The sums over the Fermi surface are at 300 K, without spin–orbit coupling. The plasma frequency is Drude's, unscreened. All electrons are taken to have one mean free path λ, which isn't calculated. Correlations that make electrons heavier are left out.", "These are the figures of the magnetic order that is given, and can change much with that order.", "The remaining notes are on the crystal's structure and ground state.", "r²SCAN puts the magnetic metals Cr, Fe and Co too low in energy beside many of their compounds, so one that has been made can seem unstable, most of all where that element is among its competing phases.", "r²SCAN can give a metal moments that are too large, or that the real one lacks, and can choose the wrong order."], "values": {"plasma_frequency_eV": 3.19, "rms_fermi_velocity_1e5_m_per_s": 3.29, "resistivity_times_mean_free_path_1e-16_ohm_m2": 16.6, "lowest_plasma_frequency_eV": 2.69, "highest_plasma_frequency_eV": 3.41, "resistivity_times_mean_free_path_along_best_axis_1e-16_ohm_m2": 14.6, "resistivity_times_mean_free_path_along_worst_axis_1e-16_ohm_m2": 22.4}, "structure": {"cell": {"a": 3.494, "c": 10.543}, "sites": [["Y", "2a", 0, 0, 0], ["Co", "4d", 0, 0.5, 0.25], ["B", "4e", 0, 0, 0.3575], ["C", "2b", 0, 0, 0.5]], "relaxed_in": "r²SCAN", "starting_structure": "a calculated one from the Materials Project"}, "ground_state": {"method": "r²SCAN", "program": "dft", "energy_above_hull_meV_per_atom": 31, "magnetic_order": "antiferromagnetic"}, "notes_on_the_results": {"notes": ["The plasma frequency is 3.41 eV in the ab plane and 2.69 along c, with a root mean square of 3.19. On their own k-mesh, these sums have 0.38 states per eV and atom at the Fermi level.", "The resistivity times λ is 14.6 × 10⁻¹⁶ Ω m² in the ab plane and 22.4 along c, with a harmonic mean of 16.6."]}, "run_times": {"this_property": ["r²SCAN single point with band energies, 3 runs (12 atoms, 726 k-points, spin-polarised): from 13 s (bands at 164 k-points) to 23 s (bands at 320 k-points) on 16 vCPUs (AMD EPYC), summing to 54 s.", "BoltzTraP2, band interpolation and Boltzmann transport, 2 runs (12 atoms, 16 bands): 6 s (72 irreducible k-points) and 6 s (164 irreducible k-points) on 4 vCPUs (AMD EPYC).", "Together these used 15 vCPU-minutes."]}}